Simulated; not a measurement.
{"material": "amorphous Ta₆₅Hf₃₅ oxide", "nominal_atomic_percent": {"Hf": 10.53, "O": 69.92, "Ta": 19.55}, "how_its_cells_were_made": "The learned potential PET-MAD-S 1.6 cooled 6 melts of about 102 atoms (starting temperature 4500 K) at 98 to 99 K/ps, with its pressure corrected to DFT's, to 45% of their starting temperature, and then to 300 K in a few ps. VASP, in r²SCAN+rVV10 without spin, then relaxed each glass's atoms and volume at 0 K. Springs kept the hot anions from pairing. So fast a quench leaves more disorder than a real glass has, and the composition may really crystallise or unmix.", "cell": "Number 5 of 6. One cell's values scatter about the glass's.", "atoms_in_the_cell": {"Hf": 11, "O": 72, "Ta": 20}, "structure": {"method": "A learned potential's quench, last relaxed in r²SCAN+rVV10 by our DFT code.", "cubic_cell_side_angstrom": 11.252, "positions_angstrom": {"Hf": [[2.55, 3.25, 10.76], [9.72, 1.7, 3.85], [11.22, 6.85, 3.68], [2.14, 8.09, 8.37], [0.57, 4.22, 1.62], [4.08, 9.9, 6.38], [7.32, 1.67, 0.92], [2.7, 4.6, 7.7], [10.83, 1.08, 0.64], [10.26, 8.51, 0.35], [5.2, 8.25, 9.64]], "O": [[5.78, 10.56, 2.97], [1.18, 6.3, 2.04], [5.92, 8.02, 2.81], [9.93, 2.55, 7.74], [2.89, 3.36, 1.64], [1.38, 6.09, 8.48], [4.16, 9.99, 10.58], [2.81, 2.65, 4.25], [2.74, 8.62, 1.33], [11.13, 2.31, 5.18], [2.8, 4.76, 5.66], [7.02, 6.01, 1.33], [10.78, 2.49, 2.35], [8.85, 3.55, 4.31], [8.12, 1.26, 5.57], [9.17, 6.98, 11.19], [0.06, 1.09, 9.71], [9.62, 9.95, 7.09], [0.86, 7.95, 11.04], [10.17, 6.12, 5.61], [10.66, 11.01, 4.77], [6.36, 10.95, 0.54], [6.15, 8.34, 0.16], [4.02, 4.04, 9.41], [1.82, 5.06, 11.2], [4.57, 1.02, 7.59], [0.84, 2.63, 0.28], [4.15, 6.24, 1.23], [10.68, 8.61, 4.81], [5.43, 4.09, 2.63], [1.97, 9.31, 6.59], [6.07, 6.69, 8.73], [7.74, 1.31, 2.93], [6.82, 5.79, 4.11], [4.1, 6.0, 3.83], [10.81, 8.44, 2.37], [9.39, 6.16, 3.24], [0.56, 0.27, 7.16], [8.1, 10.09, 4.21], [5.03, 1.58, 1.6], [4.03, 8.97, 8.12], [2.81, 0.26, 0.78], [6.85, 2.82, 8.03], [5.2, 1.8, 4.46], [7.75, 4.89, 9.86], [0.55, 4.64, 3.73], [0.61, 4.46, 6.74], [0.33, 10.44, 0.52], [6.6, 9.5, 8.88], [8.55, 9.25, 1.72], [0.1, 8.07, 7.51], [3.15, 0.19, 5.5], [7.75, 3.53, 0.98], [7.78, 5.24, 6.6], [1.76, 9.75, 9.42], [8.14, 0.35, 8.4], [8.46, 7.75, 8.04], [1.53, 7.05, 4.98], [4.48, 3.42, 7.06], [4.23, 8.35, 5.24], [1.52, 3.29, 8.98], [9.78, 5.59, 8.52], [5.88, 10.72, 5.84], [10.11, 0.09, 2.44], [9.0, 1.18, 0.1], [2.11, 2.44, 6.73], [3.46, 6.53, 7.26], [9.38, 9.59, 10.14], [3.27, 7.41, 10.1], [3.61, 1.6, 9.96], [5.99, 1.77, 10.39], [10.19, 4.71, 0.79]], "Ta": [[1.23, 3.57, 5.11], [7.77, 6.01, 8.29], [6.67, 0.19, 4.31], [11.02, 6.17, 7.36], [4.57, 0.44, 11.23], [0.42, 1.87, 8.15], [3.82, 1.84, 5.93], [2.08, 9.82, 0.01], [0.06, 9.86, 6.31], [5.05, 2.49, 8.75], [8.51, 5.29, 4.7], [4.25, 2.78, 2.81], [3.29, 6.71, 5.33], [8.4, 5.22, 0.34], [2.48, 6.81, 0.6], [9.8, 9.77, 3.45], [8.25, 1.8, 7.36], [5.61, 6.17, 2.6], [8.43, 9.61, 8.59], [6.67, 9.32, 1.63]]}}, "density": {"method": "The volume that VASP's r²SCAN+rVV10 gave after the learned potential's quench.", "known_error": "It was 4% from the measured density (root mean square) in 45 oxide glasses and dense films.", "g_per_cm3": 7.85}, "thermal_conductivity": {"method": "Calculated by the harmonic theory of Allen and Feldman, in r²SCAN+rVV10 without spin, by our plane-wave PAW DFT code. That relaxed the cell's atoms again at its volume, to 0.003 eV/Å, and found its force constants by perturbation theory, at 500 eV and Γ. They were interpolated to 4×4×4 wavevectors, with the long-ranged forces of the Born charges. A mode's diffusivity sums its couplings to the others by the heat flux, and we gave that sum's delta function a Gaussian's standard deviation of 1.1 meV, which is four spacings of the lower half of the modes. The modes have Bose–Einstein statistics, and the structure is frozen at every temperature. Anharmonicity, the long free paths of sound waves, any electrons' heat and a film's interfaces are left out.", "known_error": "It usually reads low, and it failed its check on films. For about 55 bulk oxide glasses at room temperature, it gave a median 0.8 of the measured value, and 0.65 to 1.1 for eight in ten. About a quarter of those were measured as diffusivities, which we multiplied by our own heat capacities. For 19 oxide and nitride films the median was 0.8 too, but that range was 0.5 to 1.6, and it predicted the changes between one laboratory's films no better than assuming none. In–Zn and In–Ga–Zn oxides read 0.45 to 0.75, and no oxide of Hf or Zr could be checked. Other temperatures are nearly unchecked, and the cold values can be much lower still, as Si₃N₄'s was at 100 K.", "at_300_k_w_per_m_k": 0.676, "along_x_y_and_z_at_300_k_w_per_m_k": [0.659, 0.679, 0.689], "by_temperature_w_per_m_k": {"100 K": 0.36, "150 K": 0.478, "200 K": 0.564, "250 K": 0.628, "300 K": 0.676, "400 K": 0.739, "500 K": 0.775, "600 K": 0.798}}, "dielectric_response": {"method": "Perturbation theory in r²SCAN+rVV10 by our DFT code, on a shifted 2×2×2 mesh, with the ions' part from the harmonic modes at Γ. One soft mode can dominate that part in a cell.", "known_error": "These weren't themselves checked against measurements. In 356 oxide cells both constants were a median 2% above those of a method in VASP, whose static constant erred by about 25% against measured oxides. That one was 1.6 to 1.8 times too high for five of nine films with much La or Zr, and only 0.4 to 0.6 of the four highest measured constants, those of Nb₂O₅, SrTa₂O₆, LaLuO₃ and a bismuth borate.", "electronic_dielectric_constant": 4.15, "static_dielectric_constant": 16.6, "mean_born_charges_e": {"Hf": 5.31, "O": -2.45, "Ta": 5.9}}, "run_times": ["r²SCAN+rVV10 relaxation, perturbation theory with a field and Allen–Feldman sums in our DFT code (103 atoms): 754 s on 16 vCPUs (AMD EPYC)."]}